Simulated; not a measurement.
{"title": "A matched pair for the selective deposition of Ru: Ru(acac)₂(CO)₂, with SiMe₃(NMe₂) as the inhibitor, on TiN(100) and on SiO₂", "precursor": "Ru(acac)₂(CO)₂ [bis(acetylacetonato)dicarbonylruthenium]", "inhibitor": "SiMe₃(NMe₂) [(dimethylamino)trimethylsilane]", "co-reactant": "H₂ [hydrogen]", "series": ["Selective deposition: each precursor, after SiMe₃(NMe₂) [(dimethylamino)trimethylsilane], on two surfaces. The first is bare TiN(100), and the second is amorphous SiO₂ with 4.1 OH per nm²", "Selective deposition: Ru(acac)₂(CO)₂ [bis(acetylacetonato)dicarbonylruthenium], after each inhibitor, on two surfaces. The first is bare TiN(100), and the second is amorphous SiO₂ with 4.1 OH per nm²"], "method": "Plane-wave PAW DFT, on periodic slabs. Learned potentials quenched any glass and proposed the poses and paths, and r²SCAN+rVV10 refined the lowest, so it gives the structures, bond lengths and charges. The other functionals' energies are single points on those structures, with hybrids only where the slab has a gap. A lower pose or path may exist, and only a few sorts of first reaction were searched. On a layer those were up to three sorts at what is left of the surface, and one attack on the inhibitor.", "known_errors": "Such calculations failed our test of whether they predict a measured selectivity. A kinetic rule, which we fixed beforehand, turned their energies into a call of growth on one surface, on the other, or with no selectivity. It was right for 22 of 50 published cases (44%), where always saying “no selectivity” is right for 25. Of the 25 selective cases it got 6 and had 3 backwards, and it called 9 of the other 25 selective. Where all the functionals agreed it was right for 19 of 38. On 24 further cases it got 11, as does that same guess. This tests the slabs, the energies and that rule together, and says nothing of any one energy's accuracy. The simpler comparisons of rates that are given here weren't tested themselves, and neither they nor the methods' agreement should be read as a forecast of whether or where a film grows. Each surface is one small, ideal patch, which is taken to stay as it is. A rate is that of the most reactive site that was found, however scarce, so a face with few such sites can seem as reactive as one with many. Steps, grain boundaries, dirt, later reactions, the precursor's decomposition in the gas and the growth of nuclei are left out, so a ratio of first steps' rates isn't a film's selectivity. This method's transition states missed our check against measurements: r²SCAN+rVV10 put 18 of 19, mostly of small molecules on silicon and metals, lower against the gas than experiments do, and was off by 0.38 eV on average (76% of their mean size, or 3.7 decades in a rate at 250 °C), and rev-vdW-DF2 by 0.30 eV (59%). A second check judged r²SCAN+rVV10's mean errors by pass marks that we fixed beforehand. Its measurements are mostly of small molecules, and its desorptions mostly of weakly bound ones, near 200 K. The 55 free-energy barriers to desorption from metals were 22% off, mostly too high, which passes, but is no better than guessing one value for all (rev-vdW-DF2 was 30% off, mostly too low, and misses). Without Au and Ag r²SCAN+rVV10's error is 32%, which would miss. The 31 on bare oxides and graphite were 18% off, which passes (rev-vdW-DF2 was 29% off, and misses). The 20 prefactors of desorption were 1.5 decades off, mostly too high, which only just passes, but is no better than guessing one value for all. The 16 free-energy barriers to a first reaction on metals were 26% off, mostly too low, which misses (rev-vdW-DF2 was 26% off, mostly too low, and misses). The 14 free-energy barriers to a layer's decomposition on metals were 51% off, mostly too high, which misses, and is no better than guessing one value for all (rev-vdW-DF2 was 50% off, and misses). The worst was four times too high, in a perfect layer that left its fragments no free site, and 3 more layers gave no value. The 10 chances that a precursor reacts at a collision were 4.2 decades off, too high in 8, which misses, and is no better than guessing one value for all (rev-vdW-DF2 was 4.0 decades off, too high in 8, and misses). About half of those references are our estimates from the dose that saturates a face, whereas the calculation is for its best site. The 12 chances that H₂ or CH₄ reacts at a collision with a metal were 1.6 decades off, too high in 12, which passes (rev-vdW-DF2 was 1.0 decades off, too high in 10, and passes). The 43 full layers' densities were 27% off, which misses. On metals the outcome was right for 42 of 43 molecules that react on heating, and 18 of 27 that leave whole, which misses. Another 5 of its slowest cases hadn't ended. No rate was checked for a precursor of Mo, Ru or Hf, on a native oxide, or for any precursor on a layer. The SiO₂ slab isn't in its lowest form. The values here count from the slab as it was prepared, unless they say otherwise.", "definitions": "Energies are electronic ones, in eV, with no zero-point term. A binding energy, a top and a reaction energy count from the surface and the molecule apart, and are negative where they lie lower. A reaction's top is its highest saddle, or what stands in for one, and its products may lie higher still. Its barrier is that top above the whole molecule's bound state, as it's given. No barrier was searched between that state and the gas or a path's start, so the desorption barrier is taken as the binding's size. A reaction's values are those of the site where its path was followed, and its product may lie lower at another. A table of the fastest reaction's rates takes each method's own fastest at each temperature. But on a layer each reaction's way in from the gas was followed too, and gives the top where it's the harder step. A layer's loss counts from the intact layer, with any co-reactant apart. It's that of one of the better-held molecules, so a weaker one may go sooner, and the last ones later. A method that has no value for it is given r²SCAN+rVV10's in the fates. Those and the uptakes are a freshly dosed layer's, before any co-reactant. A star marks what is bound to the surface, and ·H a molecule or ligand that has taken up a hydrogen.", "rates": {"about": "Rates are by transition-state theory, from each named method's energies on r²SCAN+rVV10's structures, with a value for each temperature. The spread is the range of the methods' logarithms. rev-vdW-DF2 and optB88-vdW are close kin, so their agreement shows little. Gases are ideal, with their translation, rigid rotation, symmetry number and spin. Calculated vibrations are r²SCAN+rVV10's harmonic ones, of the whole molecule and of the surface's light atoms that it engages. A small imaginary one counts as real, and any under 50 cm⁻¹ is raised to that. Estimated vibrations come from a rule of ours, which turns a gas's rigid motions into soft vibrations and is fitted to calculated ones, so their prefactors are only typical ones. On 919 calculated states, most of them outside that fit, it misses the free energy's thermal part by 12% on average (about 13-fold in a rate at 280 °C), and by far more with bulky ligands, so it's shifted to match a like calculated state where there is one. For a bulky precursor that is bonded or reacting on an insulator's layer, that shift instead comes from fits of ours to how tightly its structure is held, made on about 4,000 calculated states. With each face left out in turn, they miss those states' thermal part by 5% on average (about threefold in a rate at 250 °C). They're less sure in the most crowded states, and at a top that is no saddle. Every site is taken to cover 0.2 nm², to match the calculated one, to ignore its neighbours and to trap each molecule that strikes it while it's empty. Desorption follows from that by detailed balance. “At once” marks a constant over kT/h, about 10¹³ s⁻¹, where this theory fails and no spread is given. A reaction's rate is how fast an unreacted site is converted for good, if that were its only reaction. A product can fall back until its by-product leaves, or until a further step uses it up, which is assumed to take a second. Only the time that a site spends unreacted is counted, so a rate can exceed that step's. A layer's group that leaves as a molecule counts as lost only once it's in the gas. An H atom that splits off an arriving molecule on a metal is assumed not to return. The rate includes the wait for a molecule, so it can't exceed the collisions, and methods that all reach that limit may still differ on the barrier. Tunnelling, other conformers and a weakly bound molecule's free gliding are left out, so the spread isn't the whole error. These are single steps on an ideal face, and not rates of growth.", "celsius": [150, 250, 350], "pressures_Pa": {"precursor": 10, "inhibitor": 100, "co-reactant": 100}}, "surfaces": {"TiN(100)": {"is": "bare TiN(100)", "work_function_eV": {"r²SCAN+rVV10": 2.78}}, "SiO₂": {"is": "amorphous SiO₂ with 4.1 OH per nm²", "note": "This is one patch of 1.5 nm² of one glass, whose sites differ from each other and from other patches'. It has strained small rings, and hollows about 5 Å deep.", "slab's_band_edges_from_the_vacuum_eV": {"r²SCAN+rVV10": {"highest_filled": -8.15, "lowest_empty": -1.93}, "HSE06-D3(BJ)": {"highest_filled": -9.09, "lowest_empty": -1.75}}}}, "precursor_on_the_clean_surfaces": {"SiO₂": {"doubts": ["Some of these results are doubtful; see the notes after them."], "whole_molecule": {"held_by": "2 hydrogen bonds between its O and the face's H", "shortest_distances_Å": {"its O to the face's H": 1.76}, "bader_charge_of_the_bound_molecule_e": 0.08, "binding_energy_eV": {"r²SCAN+rVV10": -1.33, "rev-vdW-DF2": -1.21, "optB88-vdW": -1.55, "HSE06-D3(BJ)": -1.38, "ωB97M-V": -1.39, "spread": "0.34 eV (26%)"}, "vibrations": "calculated", "desorption": {"log10_prefactor_per_second_at_250_C": 20.5, "log10_rate_constant_per_second": {"r²SCAN+rVV10": [5.7, 8.6, 10.5], "rev-vdW-DF2": [7.1, 9.7, 11.4], "optB88-vdW": [3.1, 6.4, 8.7], "HSE06-D3(BJ)": [5.1, 8.1, 10.0], "ωB97M-V": [5.0, 8.0, 10.0], "spread": [4.0, 3.3, 2.7]}}}, "fastest_reaction_by_r²SCAN+rVV10_at_250_C": {"equation": "O–H* + Ru(acac)₂(CO)₂ → O–Ru(acac)(CO)₂* + Hacac", "doubts": ["Its top is the highest structure on the lowest way through all that DFT's search calculated, and may be no true saddle.", "Its rate, and any one energy for its whole equation, let the by-product leave as the product takes its settled form, which has more bonds to the face. No barrier to that was searched for, so the rate is an upper limit.", "Some of these results are doubtful; see the notes after them."], "sort": "exchange of its acac with the face's O–H", "lengths_at_its_top_Å": {"O–H, parting": 1.04, "H–O, forming": 1.41, "Ru–O, forming": 2.68}, "reaction_energy_with_the_by_product_in_the_gas_eV": {"r²SCAN+rVV10": 0.19, "rev-vdW-DF2": 0.26, "optB88-vdW": 0.15, "HSE06-D3(BJ)": 0.15, "ωB97M-V": 0.14, "spread": "0.12 eV (63%)"}, "vibrations": "calculated", "log10_prefactor_per_second_at_250_C": 12.5, "notes_on_the_results": {"doubts": ["An approximate top stands in for its transition state, so its rate is rough.", "On its path the molecule comes near its periodic image, so the values include that contact."]}}, "other_reactions": [{"equation": "Ru(acac)₂(CO)₂ → Ru(acac)₂(CO)* + CO", "r²SCAN+rVV10": {"reaction_energy_with_the_by_product_in_the_gas_eV": 0.46}}], "notes_on_the_results": {"doubts": ["D3's coefficients for Ru switch near these structures, by a step of about 0.09 eV for each such atom, so HSE06-D3(BJ)'s values are less sure."]}}}, "inhibitor_on_the_clean_surfaces": {"TiN(100)": {"cell": "1.16 nm², 104 atoms before the gas, 3×3 k-points and 510 eV", "whole_molecule": {"held_by": "1 bond between its N and the face's Ti", "shortest_distances_Å": {"its N to the face's Ti": 2.53}, "its_most_stretched_bond": "Si–N, by 3%", "bader_charge_of_the_bound_molecule_e": -0.07, "binding_energy_eV": {"r²SCAN+rVV10": -1.21, "rev-vdW-DF2": -0.98, "optB88-vdW": -1.16, "spread": "0.23 eV (19%)"}, "vibrations": "calculated", "desorption": {"log10_prefactor_per_second_at_250_C": 19.3, "log10_rate_constant_per_second": {"r²SCAN+rVV10": [6.1, 8.7, 10.4], "rev-vdW-DF2": [8.9, 10.9, 12.2], "optB88-vdW": [6.8, 9.2, 10.8], "spread": [2.8, 2.2, 1.8]}}}, "fastest_reaction_by_r²SCAN+rVV10_at_250_C": {"equation": "SiMe₃(NMe₂) → C₅H₁₄NSi* + H*, by C–H scission, on the face's metal atoms", "doubts": ["Some of these results are doubtful; see the notes after them."], "sort": "scission of one of its C–H bonds on the face's metal atoms", "lengths_at_its_top_Å": {"C–H, parting": 1.67}, "bader_charge_of_the_gas's_atoms_at_its_end_e": -1.1, "vibrations": "calculated", "log10_prefactor_per_second_at_250_C": 12.3, "notes_on_the_results": {"doubts": ["By r²SCAN+rVV10 at 250 °C its H could return within a second, so its rate holds only if that H is carried off."]}}, "other_reactions": [{"equation": "SiMe₃(NMe₂) → C₅H₁₄NSi* + H*, by C–H scission, with the H going to the face's N", "notes_on_the_results": {"doubts": ["At 250 °C its product mostly falls back."]}}, {"equation": "SiMe₃(NMe₂) → SiMe₃* + NMe₂*", "notes_on_the_results": {"doubts": ["At 250 °C its product mostly falls back."]}}]}, "SiO₂": {"whole_molecule": {"held_by": "1 hydrogen bond between its N and the face's H", "shortest_distances_Å": {"its N to the face's H": 1.61}, "its_most_stretched_bond": "Si–N, by 3%", "bader_charge_of_the_bound_molecule_e": 0.12, "binding_energy_eV": {"r²SCAN+rVV10": -1.08, "rev-vdW-DF2": -1.06, "optB88-vdW": -1.3, "HSE06-D3(BJ)": -1.18, "ωB97M-V": -1.06, "spread": "0.24 eV (22%)"}, "vibrations": "calculated", "desorption": {"log10_prefactor_per_second_at_250_C": 18.4, "log10_rate_constant_per_second": {"r²SCAN+rVV10": [6.5, 8.8, 10.3], "rev-vdW-DF2": [6.8, 9.0, 10.5], "optB88-vdW": [4.0, 6.7, 8.6], "HSE06-D3(BJ)": [5.4, 7.9, 9.6], "ωB97M-V": [6.9, 9.1, 10.6], "spread": [2.9, 2.4, 2.0]}}}, "fastest_reaction_by_r²SCAN+rVV10_at_250_C": {"equation": "O–H* + SiMe₃(NMe₂) → O–SiMe₃* + HNMe₂", "doubts": ["Some of these results are doubtful; see the notes after them."], "sort": "exchange of its NMe₂ with the face's O–H", "lengths_at_its_top_Å": {"O–H, parting": 2.16, "H–N, forming": 1.02, "Si–O, forming": 1.93}, "reaction_energy_with_the_by_product_in_the_gas_eV": {"r²SCAN+rVV10": -0.99, "rev-vdW-DF2": -0.92, "optB88-vdW": -1.02, "HSE06-D3(BJ)": -1.01, "ωB97M-V": -1.0, "spread": "0.10 eV (10%)"}, "desorption_barrier_of_the_by_product_eV": {"r²SCAN+rVV10": 0.51, "rev-vdW-DF2": 0.47, "optB88-vdW": 0.66, "HSE06-D3(BJ)": 0.54, "ωB97M-V": 0.54, "spread": "0.19 eV (37%)"}, "vibrations": "calculated", "log10_prefactor_per_second_at_250_C": 12.1, "notes_on_the_results": {"doubts": ["An approximate top stands in for its transition state, so its rate is rough.", "Its top is a saddle that a separate search of ours found, and wasn't converged again here."]}}}}, "inhibitor_layers": {"TiN(100)": {"form": "a layer of SiC₅H₁₄N from SiMe₃(NMe₂), held by C–Ti and N–Ti bonds (SiMe₃(NMe₂) → SiC₅H₁₄N* + ½ H₂)", "doubts": ["Some of these results are doubtful; see the notes after them."], "molecules_in_the_cell": 4, "molecules_per_nm2": 2.2, "height_Å": 5.5, "bonds_to_the_face": {"C–Ti": {"for_each_molecule": 1.0, "mean_Å": 2.22}, "N–Ti": {"for_each_molecule": 1.0, "mean_Å": 2.41}}, "share_of_the_face_hidden_from_above": 0.92, "widest_opening_from_above_Å": 1.5, "widest_opening_with_one_missing_Å": 5.3, "energy_of_adding_the_first_eV": {"r²SCAN+rVV10": -0.99, "rev-vdW-DF2": -0.67, "optB88-vdW": -0.88, "spread": "0.32 eV (32%)"}, "notes_on_the_results": {"doubts": ["By r²SCAN+rVV10 this form wouldn't be taken up in 100 s at 100 Pa and then stay for a second, between 100 and 300 °C, so the layer may not form.", "The program warned of the cell with 1 molecule (density in vacuum).", "The program warned of the cell with 2 molecules (density in vacuum).", "The program warned of the cell with 3 molecules (density in vacuum).", "The program warned of the cell with 4 molecules (density in vacuum).", "The program warned of the cell with 5 molecules (density in vacuum).", "The program warned of the layer with a hole (density in vacuum)."]}}, "SiO₂": {"form": "a layer of SiC₃H₉ from SiMe₃(NMe₂), held by Si–O bonds, in place of some of the face's H (SiMe₃(NMe₂) + H* → SiC₃H₉* + C₂H₇N)", "molecules_in_the_cell": 4, "molecules_per_nm2": 2.8, "height_Å": 3.1, "bonds_to_the_face": {"Si–O": {"for_each_molecule": 1.0, "mean_Å": 1.67}}, "share_of_the_face_hidden_from_above": 0.79, "widest_opening_from_above_Å": 3.2, "widest_opening_with_one_missing_Å": 5.1, "face's_protons_left_in_the_cell": {"O–H": 2}, "energy_of_adding_the_first_eV": {"r²SCAN+rVV10": -1.06, "rev-vdW-DF2": -0.97, "optB88-vdW": -1.11, "HSE06-D3(BJ)": -1.12, "ωB97M-V": -1.06, "spread": "0.15 eV (14%)"}, "loss_by_heat": {"equation": "C₃H₉OSi* + H* → C₃H₁₀OSi", "doubts": ["Some of these results are doubtful; see the notes after them."], "reaction_energy_with_the_by_product_in_the_gas_eV": {"r²SCAN+rVV10": 2.16, "rev-vdW-DF2": 1.95, "optB88-vdW": 2.21, "HSE06-D3(BJ)": 2.31, "ωB97M-V": 2.17, "spread": "0.36 eV (17%)"}, "vibrations": "calculated and estimated", "log10_rate_per_molecule_per_second": {"r²SCAN+rVV10": [-5.6, -1.4, 1.1], "rev-vdW-DF2": [-3.7, -0.4, 1.9], "optB88-vdW": [-6.0, -1.5, 1.2], "HSE06-D3(BJ)": [-7.2, -2.5, 0.2], "ωB97M-V": [-5.7, -1.7, 0.8], "spread": [3.5, 2.1, 1.7]}, "notes_on_the_results": {"doubts": ["Its top has no imaginary vibration among the atoms that were moved, so it's very flat, or needs more of the face to move.", "A path with a saddle 0.28 eV lower was passed over, for its poorer product or its other stages.", "The step C₃H₉OSi* + H* → C₃H₁₀OSi uses up a cell's 2 remaining acidic H, so by itself it can take at most 2 of its 4 molecules, and only thins the layer.", "The layer is crowded, in that its weakest molecule gains 0.4 eV less than a lone one in r²SCAN+rVV10. Any one molecule's loss can relieve that, so a fast loss may only thin the layer."]}}, "loss_by_H₂": {"equation": "C₃H₉Si* + H₂ → C₃H₁₀Si + H*", "doubts": ["Some of these results are doubtful; see the notes after them."], "reaction_energy_with_the_by_product_in_the_gas_eV": {"rev-vdW-DF2": 1.13, "optB88-vdW": 1.4, "HSE06-D3(BJ)": 1.21, "ωB97M-V": 1.29}, "vibrations": "calculated", "log10_rate_per_molecule_per_second": {"rev-vdW-DF2": [-24.9, -19.4, -15.7], "optB88-vdW": [-25.6, -20.0, -16.1], "HSE06-D3(BJ)": [-25.7, -16.2], "ωB97M-V": [-27.4, -21.4, -17.4]}, "notes_on_the_results": {"doubts": ["The layer is crowded, in that its weakest molecule gains 0.4 eV less than a lone one in r²SCAN+rVV10. Any one molecule's loss can relieve that, so a fast loss may only thin the layer."]}}}}, "precursor_on_a_full_layer": {"TiN(100)": "It wasn't calculated, since this layer isn't shown to stay at any of these temperatures, by any of the methods.", "SiO₂": {"note": "These take the layer as given, though r²SCAN+rVV10 doesn't show it to stay at 350 °C.", "doubts": ["Some of these results are doubtful; see the notes after them."], "whole_molecule": {"held_by": "no bond or hydrogen bond, going by distances", "shortest_distances_Å": {"its O to an inhibitor's H": 2.37}, "height_of_its_Ru_above_the_undisturbed_layer's_highest_heavy_atom_Å": 2.7, "bader_charge_of_the_bound_molecule_e": 0.01, "binding_energy_eV": {"r²SCAN+rVV10": -0.81, "rev-vdW-DF2": -0.74, "optB88-vdW": -1.16, "HSE06-D3(BJ)": -0.9, "ωB97M-V": -0.94, "spread": "0.42 eV (52%)"}, "vibrations": "estimated", "desorption": {"log10_prefactor_per_second_at_250_C": 18.7, "log10_rate_constant_per_second": {"r²SCAN+rVV10": [10.4, 12.0, 13.1], "rev-vdW-DF2": [11.2, 12.6, "at once"], "optB88-vdW": [6.2, 8.6, 10.2], "HSE06-D3(BJ)": [9.4, 11.2, 12.4], "ωB97M-V": [8.8, 10.7, 12.0], "spread": [5.0, 4.0, null]}}}, "notes_on_the_results": {"doubts": ["D3's coefficients for Ru switch near these structures, by a step of about 0.13 eV for each such atom, so HSE06-D3(BJ)'s values are less sure."]}}}, "precursor_on_a_layer_with_one_molecule_missing": {"TiN(100)": "It wasn't calculated, since this layer isn't shown to stay at any of these temperatures, by any of the methods.", "SiO₂": {"note": "These take the layer as given, though r²SCAN+rVV10 doesn't show it to stay at 350 °C.", "doubts": ["Some of these results are doubtful; see the notes after them."], "whole_molecule": {"held_by": "no bond or hydrogen bond, going by distances", "shortest_distances_Å": {"its H to the face's Si": 2.98}, "height_of_its_Ru_above_the_undisturbed_layer's_highest_heavy_atom_Å": 2.8, "bader_charge_of_the_bound_molecule_e": 0.0, "binding_energy_eV": {"r²SCAN+rVV10": -0.73, "rev-vdW-DF2": -0.63, "optB88-vdW": -1.0, "HSE06-D3(BJ)": -0.78, "ωB97M-V": -0.84, "spread": "0.37 eV (51%)"}, "vibrations": "estimated", "desorption": {"log10_prefactor_per_second_at_250_C": 18.7, "log10_rate_constant_per_second": {"r²SCAN+rVV10": [11.3, 12.7, "at once"], "rev-vdW-DF2": [12.6, "at once", "at once"], "optB88-vdW": [8.1, 10.2, 11.5], "HSE06-D3(BJ)": [10.8, 12.3, "at once"], "ωB97M-V": [10.0, 11.7, 12.8], "spread": [4.5, null, null]}}}, "other_reactions": [{"equation": "Ru(acac)₂(CO)₂ → Ru(acac)₂(CO)* + CO", "doubts": ["Some of these results are doubtful; see the notes after them."], "r²SCAN+rVV10": {"reaction_energy_with_the_by_product_in_the_gas_eV": 1.02}, "notes_on_the_results": {"doubts": ["Its saddle wasn't followed down to the reactants and the products."]}}, {"equation": "O–[C₃H₉Si]* + Ru(acac)₂(CO)₂ → O–Ru(acac)(CO)₂* + [C₃H₉Si]acac, where the inhibitor's group is in square brackets", "doubts": ["Its way in between the inhibitors wasn't followed all the way from the gas, and may have a higher point."], "r²SCAN+rVV10": {"reaction_energy_with_the_by_product_in_the_gas_eV": 1.7}}], "notes_on_the_results": {"doubts": ["The bound precursor comes within 2.7 Å of its periodic image, so its energy includes that contact.", "D3's coefficients for Ru switch near these structures, by a step of about 0.11 eV for each such atom, so HSE06-D3(BJ)'s values are less sure."]}}}, "comparison": {"about": "These are calculated steps on ideal slabs, and no forecast of whether or where a film grows, even where the methods agree. A rule that we built on such steps called 22 of 50 published cases of selective deposition rightly (44%), where always saying “no selectivity” gets 25. What follows comes from the same states as the rates above. The precursor's uptake is how often an empty site gains it for at least a second. Where the bound molecule stays that long, every collision is assumed to count, less any that a calculated saddle before that state turns back. Otherwise it's the collisions times the chance of its likeliest reaction that leaves its central atom there. It has a range where a product can fall back or carry that atom off, or where the whole molecule, if it ignored its neighbours, would fill most sites but leaves within a second, as the further step that uses that state up takes a second or no time. Where r²SCAN+rVV10 has a by-product leave within that second, its calculated exit is the further step, and gives no range. By our own criterion the inhibitor stays where a lone molecule takes the layer's form within 100 s at 100 Pa, and then can't return to the gas within a second. A form that loses an H to a metal, or an acidic one to a bare metallic nitride's N or a metal's adsorbed O (whose hop to the metal is assumed), stays instead unless it's over 0.2 eV uphill in free energy, with that H adsorbed or gone as H₂ at 0.1 Pa, and always where we lack the H's energy. The layer is then taken to be complete, unless heat removes one of its molecules, or takes one over the top of a scission on a metal (other than a β hydrogen's), within a second, which may only thin it, and the precursor then has no rate. Nor has it where a form that wouldn't last crosses such a top, or loses one of two fragments other than H, sooner than it returns to the gas. Otherwise, where no form stays the surface is taken to be clean, though a few molecules may still break there, and where only another form does, whose layer wasn't calculated, the precursor has no rate. A layer is full by our own cut-off on what a further molecule gains, and a missing molecule's site is as it was before the inhibitor came. Further bonds, cross-links and reactions of a molecule's leftover ligands are left out, and only a few sorts of loss were searched. A form that has given off a by-product is assumed not to return, though on a hydroxylated oxide it might, by taking a neighbouring OH's proton.", "the_inhibitor's_fate": {"TiN(100)": {"r²SCAN+rVV10": ["reacts too slowly to stay", "reacts too slowly to stay", "reacts too slowly to stay"], "rev-vdW-DF2": ["reacts too slowly to stay", "reacts too slowly to stay", "reacts too slowly to stay"], "optB88-vdW": ["reacts too slowly to stay", "reacts too slowly to stay", "reacts too slowly to stay"]}, "SiO₂": {"r²SCAN+rVV10": ["stays", "stays", "is thinned by heat"], "rev-vdW-DF2": ["stays", "stays", "is thinned by heat"], "optB88-vdW": ["stays", "stays", "is thinned by heat"], "HSE06-D3(BJ)": ["stays", "stays", "is thinned by heat"], "ωB97M-V": ["stays", "stays", "is thinned by heat"]}}, "log10_of_the_precursor's_uptake_on_TiN(100)_over_that_on_SiO₂": {"without the inhibitor": {"r²SCAN+rVV10": [5.9, 6.3, 6.6], "rev-vdW-DF2": [6.8, 7.0, 7.2], "optB88-vdW": ["0.0 to 3.0", 3.4, 4.1], "spread": [6.8, 3.6, 3.1]}}, "at_250_C": {"the inhibitor": "By r²SCAN+rVV10, on TiN(100) the inhibitor reacts too slowly to stay, and on SiO₂ it stays. On TiN(100) the inhibitor would react in about 10^4.5 s, so a longer dose or a slightly lower barrier would leave some of it. On SiO₂ the inhibitor's own barrier is rough, as its top is no saddle. On SiO₂ heat removes a better-held molecule of the layer in very roughly 10^1 s (C₃H₉OSi* + H* → C₃H₁₀OSi, +2.2 eV), but that uses up the acidic H, and so only thins it. What that leaves can differ from the calculated gap. On SiO₂ one more molecule would still lower the free energy, by about 0.5 eV. On SiO₂ our full layer is denser than most measured trimethylsilyl layers on silica, so a real one may block far less.", "without the inhibitor": "By r²SCAN+rVV10, on TiN(100) the precursor binds by 3.7 eV and stays, and is assumed to be taken up at every collision, which is an upper limit, as any barrier on its way in is left out. On TiN(100) its bound state already has a bond far longer than in the gas, and so is partly reacted. On SiO₂ the precursor is taken up by reacting (O–H* + Ru(acac)₂(CO)₂ → O–Ru(acac)(CO)₂* + Hacac), at very roughly 10^-2 s⁻¹. On SiO₂ the top is approximate, so the rate is rough. On SiO₂ part of that reaction's way has no calculated top, so the rate may be too high. Its calculated uptake is at least tenfold faster on TiN(100) by all 3 methods. It's over 1 s⁻¹ on both by optB88-vdW."}}}